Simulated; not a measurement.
{"formula": "Sn3Se", "space_group": "Pmm2", "property": "plasma frequency and Fermi velocity", "method": {"name": "r²SCAN+rVV10", "program": "The DFT code and BoltzTraP2 26.3.1", "known_error": "In our tests on 28 metals, its plasma frequencies missed the measured ones by 13% in the median and were mostly too high, most of all in the magnets Fe and FeSn, at 1.7 and 2.6 times the measured."}, "notes": ["BoltzTraP2 interpolated the bands from 768 irreducible k-points. The sums over the Fermi surface are at 300 K, without spin–orbit coupling. The plasma frequency is Drude's, unscreened. All electrons are taken to have one mean free path λ, which isn't calculated. Correlations that make electrons heavier are left out."], "structure": {"cell": {"a": 4.231, "b": 6.03, "c": 4.282}, "sites": [["Sn", "1a", 0, 0, 0], ["Sn", "1b", 0, 0.5, 0.0594], ["Sn", "1c", 0.5, 0, 0.5052], ["Se", "1d", 0.5, 0.5, 0.4963]], "relaxed_in": "r²SCAN+rVV10", "starting_structure": "a calculated one from the Alexandria database"}, "values": {"plasma_frequency_eV": 6.18, "rms_fermi_velocity_1e5_m_per_s": 10.9, "resistivity_times_mean_free_path_1e-16_ohm_m2": 15.0, "lowest_plasma_frequency_eV": 5.97, "highest_plasma_frequency_eV": 6.55, "resistivity_times_mean_free_path_along_best_axis_1e-16_ohm_m2": 13.9, "resistivity_times_mean_free_path_along_worst_axis_1e-16_ohm_m2": 15.9}, "ground_state": {"method": "r²SCAN+rVV10", "program": "dft", "energy_above_hull_meV_per_atom": 75, "magnetic_order": "none"}, "notes_on_the_results": {"notes": ["The plasma frequency is 6.55 eV along b, 6.01 along a and 5.97 along c, with a root mean square of 6.18. On their own k-mesh, these sums have 0.34 states per eV and atom at the Fermi level.", "The resistivity times λ is 13.9 × 10⁻¹⁶ Ω m² along b, 15.3 along a and 15.9 along c, with a harmonic mean of 15.0."]}, "run_times": {"this_property": ["r²SCAN+rVV10 single point with band energies (4 atoms, 392 k-points, bands at 123 k-points): 15 s on 4 vCPUs (AMD EPYC).", "r²SCAN+rVV10 single point with band energies, 4 runs (4 atoms, 392 k-points): from 10 s (bands at 315 k-points) to 13 s (bands at 320 k-points) on 16 vCPUs (AMD EPYC), summing to 43 s.", "BoltzTraP2, band interpolation and Boltzmann transport, 3 runs (4 atoms, 3 bands): from 7 s (123 irreducible k-points) to 9 s (315 irreducible k-points) on 4 vCPUs (AMD EPYC), summing to 24 s.", "Together these used 14 vCPU-minutes."]}}